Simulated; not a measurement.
{"formula": "BaGa4Sb2O12", "space_group": "I4/m", "property": "spin–orbit splittings at the band edges", "method": {"name": "r²SCAN with spin–orbit coupling", "program": "dft", "known_error": "In our tests on 11 semiconductors with no atom heavier than tellurium, r²SCAN's split-off energies were typically 5% under the measured ones (in Carrier and Wei, arXiv:cond-mat/0403409), while its gaps are usually too narrow, and its spin splittings have had only one test against measurement (Sakano et al., arXiv:1205.3005)."}, "notes": ["The bands, and so the gap, were made self-consistent with spin–orbit coupling, with no atom moved.", "The crystal has an inversion, which with time reversal keeps every level twofold, so no band's spins are split.", "The remaining notes are on the crystal's structure and ground state.", "The gap in r²SCAN is typically 20 to 30% too narrow, by our tests."], "values": {"r²SCAN_gap_without_the_coupling_eV": 3.43, "r²SCAN_gap_with_the_coupling_eV": 3.44, "valence_top_at": "Γ", "conduction_bottom_at": "Γ", "valence_spin_splitting_meV": 0, "valence_spin_splitting_coefficient_α_eV_Å": 0, "conduction_spin_splitting_meV": 0, "conduction_spin_splitting_coefficient_α_eV_Å": 0}, "structure": {"cell": {"a": 10.071, "c": 9.047}, "sites": [["Ba", "4e", 0, 0, 0.2174], ["Ga", "16i", 0.1496, 0.3361, 0.1656], ["Sb", "8h", 0.166, 0.6511, 0], ["O", "8h", 0.1516, 0.197, 0], ["O", "8h", 0.1592, 0.4576, 0], ["O", "16i", 0.0411, 0.6695, 0.168], ["O", "16i", 0.1533, 0.2012, 0.3351]], "relaxed_in": "r²SCAN", "starting_structure": "a guess, made by putting other elements into another crystal's structure, and relaxing or resizing it with learned potentials"}, "ground_state": {"method": "r²SCAN", "program": "dft", "energy_above_hull_meV_per_atom": 0, "magnetic_order": "none"}, "notes_on_the_results": {"notes": ["Without the coupling, neither edge is a threefold level that lies clear of the other bands, so no split-off energy is given."]}, "run_times": {"this_property": ["r²SCAN+SOC single point with band energies (38 atoms, 3×3×3 k-mesh, with a search for the band edges over many further k-points): 25 s on 16 vCPUs (AMD EPYC)."]}}